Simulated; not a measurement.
{"formula": "Sc3MgCu8", "space_group": "P3m1", "property": "electric field gradients and quadrupole couplings", "method": {"name": "r²SCAN", "program": "dft", "known_error": "In our tests on 74 crystals, 83 quadrupole couplings of various elements lay typically 10% from the measured ones, and within 25% four times in five, though small ones can be far off."}, "notes": ["The gradients are for atoms at rest. Vzz is the tensor's principal value of largest size. A coupling is the size of eQVzz/h, for the isotope's tabulated quadrupole moment Q (Stone, IAEA, INDC(NDS)-0833, 2021). A site's number counts its element's sites in the structure's order."], "caution": "Some of these results are doubtful; see the notes after them.", "values": {"sites": {"Sc1": {"Vzz_1e21_V_per_m2": -0.29, "asymmetry": 0.0, "isotope": "45Sc", "quadrupole_coupling_size_MHz": 1.54, "highest_NQR_line_MHz": 0.33}, "Sc2": {"Vzz_1e21_V_per_m2": 0.04}, "Sc3": {"Vzz_1e21_V_per_m2": null}, "Mg": {"Vzz_1e21_V_per_m2": 0.29, "asymmetry": 0.0, "isotope": "25Mg", "quadrupole_coupling_size_MHz": 1.42, "highest_NQR_line_MHz": 0.425}, "Cu1": {"Vzz_1e21_V_per_m2": -3.02, "asymmetry": 0.0, "Vzz_axis": "along c", "isotope": "63Cu", "quadrupole_coupling_size_MHz": 16.1, "highest_NQR_line_MHz": 8.03}, "Cu2": {"Vzz_1e21_V_per_m2": -3.4, "asymmetry": 0.0, "Vzz_axis": "along c", "isotope": "63Cu", "quadrupole_coupling_size_MHz": 18.1, "highest_NQR_line_MHz": 9.03}, "Cu3": {"Vzz_1e21_V_per_m2": -2.44, "asymmetry": 0.2, "Vzz_axis": "at right angles to c", "isotope": "63Cu", "quadrupole_coupling_size_MHz": 13.0, "highest_NQR_line_MHz": 6.53}, "Cu4": {"Vzz_1e21_V_per_m2": -3.69, "asymmetry": 0.14, "Vzz_axis": "at right angles to c", "isotope": "63Cu", "quadrupole_coupling_size_MHz": 19.6, "highest_NQR_line_MHz": 9.85}}}, "structure": {"cell": {"a": 4.986, "c": 8.102}, "sites": [["Sc", "1a", 0, 0, 0], ["Sc", "1a", 0, 0, 0.3841], ["Sc", "1b", "1/3", "2/3", 0.521], ["Mg", "1b", "1/3", "2/3", 0.8936], ["Cu", "1c", "2/3", "1/3", 0.4459], ["Cu", "1c", "2/3", "1/3", 0.9469], ["Cu", "3d", 0.4979, 0.5021, 0.1989], ["Cu", "3d", 0.8344, 0.1656, 0.6978]], "relaxed_in": "r²SCAN", "starting_structure": "a calculated one from the Alexandria database"}, "ground_state": {"method": "r²SCAN", "program": "dft", "energy_above_hull_meV_per_atom": 8, "magnetic_order": "none"}, "notes_on_the_results": {"notes": ["In 10²¹ V/m², Vzz comes out as −0.06 (asymmetry 0.00) at Sc3. That isn't given as a value, since it changes much with the k-points.", "By Löwdin's projections, Cu1's d orbitals hold 9.73 electrons, and dxy + dx²−y² − (dxz + dyz)/2 − dz² is −0.02, with z along the axis of Vzz; Cu2's d orbitals hold 9.77 electrons, and dxy + dx²−y² − (dxz + dyz)/2 − dz² is −0.02, with z along the axis of Vzz; Cu4's d orbitals hold 9.75 electrons, and dxy + dx²−y² − (dxz + dyz)/2 − dz² is −0.01, with z along the axis of Vzz. These counts move charge from anions to cations, so they compare only between sites with like neighbours, and to about 0.03 electron. A positive imbalance makes Vzz more positive, but uneven p orbitals, which aren't counted, often outweigh it.", "At Sc1, Sc2 and Mg, a coarser mesh of k-points may change the gradient by up to a quarter, or by 0.04 × 10²¹ V/m² where it is small.", "At Sc2 the asymmetry comes out as 0.00, and 45Sc's coupling and highest NQR line as 0.204 and 0.044 MHz. Only Vzz is given as a value, and it shows only that the gradient is near zero, since in a metal so small a one may be mostly the k-mesh's noise."]}, "run_times": {"this_property": ["r²SCAN single point with electric field gradients (12 atoms, 1,352 k-points): 34 s on 16 vCPUs (AMD EPYC).", "r²SCAN single point with electric field gradients (12 atoms, 600 k-points): 60 s on 4 vCPUs (AMD EPYC).", "r²SCAN single point (12 atoms, 600 k-points): 1.7 min on 4 vCPUs (Intel Xeon).", "Together these used 20 vCPU-minutes."]}}